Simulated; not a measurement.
{"formula": "BaTcF6", "space_group": "R-3", "property": "refractive index and optical absorption", "method": {"name": "r²SCAN by independent particles, moved to HSE06's gap, without excitons, local fields, phonons or spin–orbit coupling", "program": "dft", "known_error": "We have no test on magnets, and in our tests on 54 other crystals with direct gaps over 1.2 eV, it missed the refractive index measured below the gap by 3% on average."}, "notes": ["In a magnet one shift for all transitions is crude, and those within an ion's own shell, which colour many such crystals, are missing.", "The onsets share the error of HSE06's gap. In our one test on a magnet of a 4d or 5d metal HSE06's gap was about 2 eV wider than the measured one, and in 44 magnetic insulators of 3d metals it missed by 0.7 eV on average.", "Coordinates of k are in the reciprocal axes of the conventional cell.", "The remaining notes are on the crystal's structure and ground state.", "r²SCAN can choose the wrong magnetic order, or give one to a crystal that really has none."], "caution": "The crystal's structure or ground state is in some doubt; see the notes after the results.", "structure": {"cell": {"a": 7.385, "c": 7.293}, "sites": [["Ba", "3a", 0, 0, 0], ["Tc", "3b", 0, 0, 0.5], ["F", "18f", 0.0691, 0.2326, 0.6644]], "relaxed_in": "r²SCAN", "starting_structure": "a guess, made by putting other elements into another crystal's structure, and relaxing or resizing it with learned potentials"}, "values": {"refractive_index_at_long_wavelengths": 1.62, "electronic_permittivity": 2.63, "refractive_index_at_589_nm": 1.64, "refractive_index_at_589_nm_by_polarisation": {"across c": 1.62, "along c": 1.66}, "birefringence_at_long_wavelengths": 0.04, "birefringence_at_589_nm": 0.041, "abbe_number": 61, "onset_of_direct_absorption_at_1_per_μm_eV": 5.93, "onset_above_band_gap_eV": 1.58, "onset_of_direct_absorption_at_10_per_μm_eV": 7.15, "direct_absorption_at_589_nm_per_μm": 0, "efficiency_of_an_ideal_solar_cell_0.5_μm_thick_by_direct_absorption_percent": 0.0}, "ground_state": {"method": "r²SCAN", "program": "dft", "energy_above_hull_meV_per_atom": 0, "magnetic_order": "ferromagnetic", "kind_of_order_is_decided_in_this_method": false}, "notes_on_the_results": {"notes": ["Every transition is moved up by 1.63 eV, which makes the least direct gap 5.80 eV, as in HSE06. The band gap in HSE06 is 4.35 eV, and without a phonon or the flip of a spin nothing is absorbed between the two.", "The transition across r²SCAN's least direct gap, at the zone-boundary point k = (0.5, 0.5, 0), is forbidden or nearly so: its Kane energy 2|p|²/m is under 0.01 eV. The first transition at that point whose mean Kane energy is 1 eV or more lies 2.11 eV higher.", "Up to 13 eV, the mean ε₂, smoothed by 0.1 eV, has peaks of 2.8 at 7.9 eV, 2.8 at 9.5 eV and 3.8 at 10.5 eV.", "The remaining notes are on the crystal's structure and ground state.", "Learned potentials relaxed some other structures of this formula and put them higher, and DFT didn't calculate them, so one may still be lower.", "The magnetic order is undecided, since the lowest states are too close to rank with confidence.", "The gap depends on the order: in r²SCAN and on the same k-points, another state, with opposed spins and no net moment, has a gap that is 0.06 eV wider.", "Without a U, the gap in r²SCAN of a compound with moments on an open d shell can be several times too narrow."]}, "run_times": {"this_property": ["HSE06 single point with band energies (8 atoms, 81 k-points, bands at 5 k-points, spin-polarised): 24 s on 16 vCPUs (AMD EPYC).", "r²SCAN single point with independent-particle optics (8 atoms, 432 k-points, 71 bands, k·p interpolation between the k-points, spin-polarised): 74 s on 4 vCPUs (Intel Xeon).", "r²SCAN single point with independent-particle optics (8 atoms, 432 k-points, 1 k-point for the optics, 25 empty bands, spin-polarised): 38 s on 4 vCPUs (AMD EPYC).", "Together these used 14 vCPU-minutes."]}}